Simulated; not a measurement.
{"formula": "HfCoP", "space_group": "Pnma", "property": "orbital make-up of the electronic states", "method": {"name": "r²SCAN, with Löwdin's projections of the states", "program": "our DFT code", "known_error": "In our tests on 61 crystals, our DFT code and VASP agreed within 0.05 eV on a centre and 1 point on a share nine times in ten, but another choice of orbitals often changes a share by 10 to 60% of itself, and typically moves a centre by 0.1 eV, or by 0.3 for an early metal's d and 0.7 for a metal's p."}, "notes": ["Our DFT code projects the states on free atoms' orbitals, made orthogonal by Löwdin's method, and our own script averages over energy, so counts and shares are approximate.", "A shell's centre is the mean energy of the middle 80% of its filled states, over all its element's atoms, and its marks are the means around their 10% and 90% points. Its count includes its share of the bonds, so a formally empty shell has one too.", "Energies are from the Fermi level, and states are counted down to −12 eV, or −17 for Hf 5d and P 3p. A shell may have gaps between its marks, so its centre is a mean and needn't be a level. Weight in a distant band can pull a mark far out, and the centre too.", "Densities of states are of both spins, and are converged to about 5%, except beside narrow peaks and in dips. Those at the Fermi level are averaged over about 0.1 eV, so beside a steep edge they take in its tail.", "The rest of the states lies in shells that aren't named, such as most elements' outer s, or in no orbital, as between the atoms. Most metals' empty p shells aren't projected on, so their neighbours' counts and shares take in part of that weight.", "These states are calculated without spin–orbit coupling, which would split Hf 5d."], "structure": {"cell": {"a": 6.241, "b": 3.652, "c": 7.049}, "sites": [["Hf", "4c", 0.0199, 0.25, 0.1832], ["Co", "4c", 0.1382, 0.25, 0.5619], ["P", "4c", 0.273, 0.25, 0.8855]], "relaxed_in": "r²SCAN", "starting_structure": "a calculated one from the Materials Project"}, "values": {"filled_shells": {"Hf 5d": {"electrons_per_atom": 3.3, "centre_eV": -3.43, "lower_mark_eV": null, "upper_mark_eV": -0.8}, "Co 3d": {"electrons_per_atom": 8.0, "centre_eV": -2.08, "lower_mark_eV": -4.4, "upper_mark_eV": -0.8}, "P 3p": {"electrons_per_atom": 3.7, "centre_eV": -5.35, "lower_mark_eV": -7.2, "upper_mark_eV": -2.9}}, "states_at_the_fermi_level_per_eV_per_atom": 0.1, "mean_states_per_eV_per_atom_in_ranges_from_the_fermi_level": {"−1.5 to 0 eV": 0.84, "−0.3 to 0 eV": 0.39, "0 to 0.3 eV": 0.09, "0 to 1.5 eV": 0.46}, "shares_at_the_fermi_level_percent": {"Co 3d": 61, "Hf 5d": 27, "P 3p": 7, "the rest": 4}, "states_at_the_fermi_level_per_eV_per_atom_of_its_element": {"Hf 5d": 0.086, "Co 3d": 0.19, "P 3p": 0.024}}, "ground_state": {"method": "r²SCAN", "program": "our DFT code", "energy_above_hull_meV_per_atom": 0, "magnetic_order": "none"}, "notes_on_the_results": {"notes": ["Part of Hf 5d lies far down, among the s bands, which pull its lower mark down to −9.1 eV, so that isn't given as a value.", "Within 1.5 eV of the Fermi level the density of states, per eV and atom and averaged over about 0.1 eV, is highest (1.82) at the lower end of that range. Within 1.5 eV of the Fermi level it is lowest (0.073) at +0.05 eV."]}, "run_times": {"this_property": ["Our DFT code, r²SCAN single point with density of states (12 atoms, 300 k-points, 1,980-point k-mesh for the density of states): 32 s on 16 vCPUs (AMD EPYC)."]}}